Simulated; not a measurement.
{"formula": "Ag8GeS6", "space_group": "Pna2_1", "property": "point defect", "of": {"defect": "S vacancy", "site": ["S", "4a", 0.1204, 0.2709, -0.0056]}, "method": {"name": "DD-RSH-CAM supercell at one k-point, with the atoms held where r²SCAN left them after a search in PBEsol, and corrected for its size", "program": "VASP 6.6.1, with our DFT code for the band gap and the permittivities, and pydefect 0.10.1 for the correction", "known_error": "Seven anion vacancies' levels were 0.2 eV from measured ones on average."}, "notes": ["Only the nearest neighbours are listed, so longer bonds may be left out.", "The remaining notes are on the crystal's structure and ground state.", "r²SCAN puts Cu's and Ag's filled d levels too high, so such a compound's gap is typically 0.6 to 1.1 eV too narrow, and can close."], "caution": "Some of these results are doubtful; see the notes after them.", "structure": {"cell": {"a": 15.187, "b": 7.489, "c": 10.618}, "sites": [["Ag", "4a", 0.0137, 0.0175, 0], ["Ag", "4a", 0.059, 0.2337, 0.2236], ["Ag", "4a", 0.0683, 0.5725, 0.9048], ["Ag", "4a", 0.0911, 0.6064, 0.5825], ["Ag", "4a", 0.1324, 0.2698, 0.7582], ["Ag", "4a", 0.2234, 0.0057, 0.9714], ["Ag", "4a", 0.2305, 0.8765, 0.5755], ["Ag", "4a", 0.2407, 0.6353, 0.7945], ["Ge", "4a", 0.1234, 0.7317, 0.2372], ["S", "4a", 0.004, 0.7274, 0.1164], ["S", "4a", 0.1139, 0.8259, 0.7549], ["S", "4a", 0.1204, 0.2709, -0.0056], ["S", "4a", 0.1217, 0.4942, 0.3631], ["S", "4a", 0.1276, 0.9727, 0.3612], ["S", "4a", 0.2402, 0.7286, 0.1125]], "relaxed_in": "r²SCAN", "starting_structure": "a measured one from the Crystallography Open Database"}, "values": {"host_band_gap_eV": 1.76, "stable_charges": [2, 0], "further_charges_may_be_stable": true, "transition_levels": [{"charges": "+2/0", "above_valence_band_eV": 0.55, "below_conduction_band_eV": 1.21}]}, "ground_state": {"method": "r²SCAN", "program": "our DFT code", "energy_above_hull_meV_per_atom": 0, "magnetic_order": "none"}, "notes_on_the_results": {"notes": ["Charges from +2 to 0 were calculated, in a supercell of 120 atoms whose images lie 13.0 Å apart. There, at one mean-value k-point, away from Γ, VASP relaxed eight defect structures with PBEsol, and then, with r²SCAN, the best at each charge that the defect held. A relaxation stops, often at its first step in the second functional, once it is predicted to gain under 4 meV more in the first or 8 meV in the second, and that gain is counted. One that runs out of steps may have up to 50 meV left. The size correction (after Kumagai and Oba) uses a static permittivity taken as 13.6 to 17.6 by axis. In our DFT code's perturbation theory with r²SCAN a polar vibration is too near zero in frequency to fix the permittivity, and that vibration is taken as real and very soft. Of three sites it is on the one that is lowest at a charge of +2, by 0.77 and 1.00 eV in PBEsol. Its other charges were started only there, and on another site its levels may differ. Of the six sites that S has, only three were calculated.", "VASP then ran DD-RSH-CAM on two of the defect's structures and on the perfect cell, with the atoms held. Those are the states that were stable in r²SCAN or might become so, and the hybrid hasn't tested any other charge. The valence-band top is the perfect cell's highest level, moved by r²SCAN's step from its k-point to the true top, and the gap of 1.8 eV is DD-RSH-CAM's by our DFT code. DD-RSH-CAM's share of exact exchange falls from 100% at short range to 12% at long range, which is the inverse of the crystal's electronic permittivity, and is half way between at 0.4 Å.", "As the Fermi level rises through the gap, the defect's charge goes from +2 to 0. (+2/0) lies 0.55 eV above the valence-band top and 1.21 eV below the conduction-band bottom. It takes more than one electron at once, and there the charge +1 lies at most 0.55 eV higher (which is what a free hole adds to the charge of 0), so the size of any negative U isn't known. No negative state was found to be stable in the gap.", "Counting from the valence-band top, the study from r²SCAN's energies, in HSE06's gap of 1.5 eV, has (+2/0) at 0.29 eV. That puts (+2/0) 1.24 eV below HSE06's conduction-band bottom.", "At a charge of +2, one Ag atom nearby moves 1.4 Å away from the site, and then has 3 S at 2.47 to 2.57 Å and 2 Ag at 2.92 Å, while 5 other Ag atoms move 0.9 to 1.4 Å. At a charge of 0, one Ag atom nearby moves 1.2 Å, and then has 3 S at 2.44 to 2.79 Å and 4 Ag at 2.89 to 2.97 Å, while 6 other Ag atoms move 0.6 to 0.9 Å.", "No run was made at a negative charge, since the search stops where PBEsol shows no level of the defect's own for more electrons, so such a state isn't ruled out."]}, "run_times": {"this_property": ["Our DFT code, r²SCAN DFPT permittivity and Born charges with their ground state (60 atoms, 24 k-points, 90-point k-mesh for the density and further k-points of its own for the field's response): 38 min on 32 vCPUs (Intel Xeon).", "Our DFT code, RPA@r²SCAN dielectric matrix at one q-point with its ground state (60 atoms, 2 k-points, 5,038 empty bands, 100 eV screening cutoff): 12 min on 16 vCPUs (AMD EPYC).", "Our DFT code, DD-RSH-CAM single point (60 atoms, 4 k-points): 12 min on 32 vCPUs (Intel Xeon).", "Our DFT code, r²SCAN single point (60 atoms, 12 k-points): 22 s on 16 vCPUs (AMD EPYC).", "Our DFT code, HSE06 single point (60 atoms, 4 k-points): 5.1 min on 32 vCPUs (AMD EPYC).", "Our DFT code, r²SCAN single point with band energies (60 atoms, 16 k-points, bands at 4 k-points): 32 s on 16 vCPUs (AMD EPYC).", "Our DFT code, r²SCAN DFPT Γ-point phonons, permittivity and Born charges with their ground state (60 atoms, 24 k-points, 90-point k-mesh for the density and further k-points of its own for the field's response): 20 min on 32 vCPUs (AMD EPYC).", "pydefect, finite-size charge corrections, 8 runs: 2 to 4 s each on 4 vCPUs (AMD EPYC), summing to 22 s.", "Its runs, timed or not, include those on the perfect crystal, and the semilocal search for the defect's structures."]}}